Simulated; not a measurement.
{"formula": "Zr4Re2N", "space_group": "Fd-3m", "property": "electric field gradients and quadrupole couplings", "method": {"name": "r²SCAN", "program": "dft", "known_error": "In our tests on 74 crystals, 83 quadrupole couplings of various elements lay typically 10% from the measured ones, and within 25% four times in five, though small ones can be far off."}, "notes": ["The gradients are for atoms at rest. Vzz is the tensor's principal value of largest size. A coupling is the size of eQVzz/h, for the isotope's tabulated quadrupole moment Q (Stone, IAEA, INDC(NDS)-0833, 2021). A site's number counts its element's sites in the structure's order. The gradients are calculated with harder PAW data than usual, which can change the gradients at elements other than Re by about a tenth.", "Spin–orbit coupling is left out, which can move the gradients at and beside Re. In our tests it moved some heavy elements' by next to nothing, and Bi's in Bi₂Se₃ by over half."], "caution": "Some of these results are doubtful; see the notes after them.", "structure": {"origin_choice": 2, "cell": {"a": 12.42}, "sites": [["Zr", "16c", 0, 0, 0], ["Zr", "48f", 0.4396, 0.125, 0.125], ["Re", "32e", 0.2078, 0.2078, 0.2078], ["N", "16d", 0.5, 0.5, 0.5]], "relaxed_in": "r²SCAN", "starting_structure": "a calculated one from the Materials Project"}, "values": {"sites": {"Zr1": {"Vzz_1e21_V_per_m2": 6.02, "asymmetry": 0.0, "isotope": "91Zr", "quadrupole_coupling_size_MHz": 25.6, "highest_NQR_line_MHz": 7.69}, "Zr2": {"Vzz_1e21_V_per_m2": 5.41, "asymmetry": 0.61, "isotope": "91Zr", "quadrupole_coupling_size_MHz": 23.0, "highest_NQR_line_MHz": 6.49}, "Re": {"Vzz_1e21_V_per_m2": -12.8, "asymmetry": 0.0, "Vzz_axis": "along ⟨111⟩", "isotope": "187Re", "quadrupole_coupling_size_MHz": 599, "highest_NQR_line_MHz": 180}, "N": {"Vzz_1e21_V_per_m2": 0.57, "asymmetry": 0.0, "isotope": "14N", "quadrupole_coupling_size_MHz": 0.281, "highest_NQR_line_MHz": 0.211}}}, "ground_state": {"method": "r²SCAN", "program": "dft", "energy_above_hull_meV_per_atom": 68, "magnetic_order": "none"}, "notes_on_the_results": {"notes": ["Among the atoms of Re, Vzz lies along 4 different directions.", "By Löwdin's projections, Re's d orbitals hold 6.11 electrons, and dxy + dx²−y² − (dxz + dyz)/2 − dz² is +0.08, with z along the axis of Vzz. These counts move charge from anions to cations, so they compare only between sites with like neighbours, and to about 0.03 electron. A positive imbalance makes Vzz more positive, but uneven p orbitals, which aren't counted, often outweigh it.", "At Zr1, Zr2 and N, a coarser mesh of k-points may change the gradient by up to a quarter, or by 0.04 × 10²¹ V/m² where it is small."]}, "run_times": {"this_property": ["r²SCAN single point with electric field gradients (28 atoms, 6×6×6 k-mesh, 800 eV cutoff): 26 s on 16 vCPUs (Intel Xeon).", "r²SCAN single point with electric field gradients (28 atoms, 5×5×5 k-mesh, 800 eV cutoff): 69 s on 4 vCPUs (Intel Xeon).", "r²SCAN single point (28 atoms, 6×6×6 k-mesh): 24 s on 16 vCPUs (Intel Xeon).", "Together these used 18 vCPU-minutes."]}}